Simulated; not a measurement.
{"formula": "ThSe2I2", "space_group": "P-1", "property": "orbital make-up of the electronic states", "method": {"name": "r²SCAN+rVV10, with Löwdin's projections of the states", "program": "our DFT code", "known_error": "In our tests on 61 crystals, our DFT code and VASP agreed within 0.05 eV on a centre and 1 point on a share nine times in ten, but another choice of orbitals often changes a share by 10 to 60% of itself, and typically moves a centre by 0.1 eV, or by 0.3 for an early metal's d and 0.7 for a metal's p."}, "notes": ["Our DFT code projects the states on free atoms' orbitals, made orthogonal by Löwdin's method, and our own script averages over energy, so counts and shares are approximate.", "A shell's centre is the mean energy of the middle 80% of its filled states, over all its element's atoms, and its marks are the means around their 10% and 90% points. Its count includes its share of the bonds, so a formally empty shell has one too.", "Energies are from the valence-band top, and states are counted down to −12 eV, or −17 for Th 6d, Se 4p and I 5p. A shell may have gaps between its marks, so its centre is a mean and needn't be a level. Weight in a distant band can pull a mark far out, and the centre too.", "The shares of the highest filled and the lowest empty state are means over any states that are degenerate with them. Those within 0.3 eV can differ, since a flatter band nearby can outweigh that state.", "In reality the 5f states of Th are much changed by spin–orbit coupling and by correlation, which are left out, so their figures are only a rough guide.", "The rest of the states lies in shells that aren't named, such as most elements' outer s, or in no orbital, as between the atoms. Most metals' empty p shells aren't projected on, so their neighbours' counts and shares take in part of that weight.", "The d shell of Th is wide enough to take in part of the neighbours' states, so its weight in the filled states can be too high.", "The f shell of Th is empty in the free atom, so its count is mixed in from other states, and its weight in the filled states depends much on the projection.", "r²SCAN puts the empty f levels of Th too low, so their share of the lowest empty states can be too high.", "These states are calculated without spin–orbit coupling, which would split I 5p, Se 4p, Th 5f and Th 6d.", "The remaining notes are on the crystal's structure and ground state.", "The gap in r²SCAN+rVV10 is typically 20 to 30% too narrow, by our tests."], "values": {"filled_shells": {"Th 6d": {"electrons_per_atom": 2.4, "centre_eV": null, "lower_mark_eV": null, "upper_mark_eV": -0.9}, "Th 5f": {"electrons_per_atom": 0.6, "centre_eV": -1.37, "lower_mark_eV": -3.4, "upper_mark_eV": -0.3}, "Se 4p": {"electrons_per_atom": 4.2, "centre_eV": -2.28, "lower_mark_eV": -4.2, "upper_mark_eV": -0.4}, "I 5p": {"electrons_per_atom": 5.2, "centre_eV": -2.03, "lower_mark_eV": -3.3, "upper_mark_eV": -1.0}}, "shares_within_0.3_eV_of_the_valence_band_top_percent": {"Se 4p": 73, "I 5p": 10, "Th 5f": 8, "Th 6d": 7, "the rest": 2}, "shares_within_0.3_eV_of_the_conduction_band_bottom_percent": {"Th 6d": 38, "Th 5f": 27, "Se 4p": 26, "I 5p": 3, "the rest": 6}, "shares_of_the_highest_filled_state_percent": {"Se 4p": 69, "I 5p": 14, "Th 5f": 10, "Th 6d": 5, "the rest": 1}, "shares_of_the_lowest_empty_state_percent": {"Se 4p": 37, "Th 6d": 33, "Th 5f": 20, "I 5p": 1, "the rest": 8}}, "structure": {"cell": {"a": 7.674, "b": 7.846, "c": 8.067, "alpha": 64.2, "beta": 66.75, "gamma": 60.93}, "sites": [["Th", "2i", 0.139, 0.2159, 0.0032], ["Se", "2i", 0.0599, 0.5992, 0.6821], ["Se", "2i", 0.2399, 0.4608, 0.1198], ["I", "2i", 0.1987, 0.9823, 0.7373], ["I", "2i", 0.4108, 0.8074, 0.2617]], "relaxed_in": "r²SCAN+rVV10", "starting_structure": "a calculated one from the Alexandria database"}, "ground_state": {"method": "r²SCAN+rVV10", "program": "our DFT code", "energy_above_hull_meV_per_atom": 0, "magnetic_order": "none"}, "notes_on_the_results": {"notes": ["Part of Th 6d lies far down, among the s bands, which pull its lower mark down to −11.7 eV, and can pull its centre too, which comes out at −3.29 eV, so neither is given as a value."]}, "run_times": {"this_property": ["Our DFT code, r²SCAN+rVV10 single point with density of states (10 atoms, 4×4×4 k-mesh, 648-point k-mesh for the density of states): 89 s on 16 vCPUs (Intel Xeon)."]}}